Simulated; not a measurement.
{"formula": "CoFeAlO4", "space_group": "P4_1", "property": "band gap and magnetic moments under pressure", "method": {"name": "r²SCAN+U (U = 2.3 eV on Co and 2.5 eV on Fe), from cells of slightly less and more volume with the shape and atoms relaxed, at 0 K", "program": "dft", "known_error": "In our tests of r²SCAN on nine mostly stiff crystals without moments, the gap's dE/d ln V was on average 1.0 eV from the measured one and its dE/dP 7 meV per GPa, though a soft crystal's error per GPa can be many times that, and those tests say nothing of a magnet's slopes."}, "notes": ["The remaining notes are on the crystal's structure and ground state.", "In our tests on oxides, the gap in r²SCAN with a U missed measured ones by 0.5 eV on average, and was about as often too wide as too narrow.", "r²SCAN+U can choose the wrong magnetic order, or give one to a crystal that really has none.", "With a U, an order of the d orbitals can distort a crystal far more than it really does."], "caution": "Some of these results are doubtful; see the notes after them.", "structure": {"cell": {"a": 5.852, "c": 8.157}, "sites": [["Co", "4a", 0.0004, 0.2484, 0], ["Fe", "4a", 0.2538, 0.7455, 0.1243], ["Al", "4a", 0.2511, 0.4992, 0.7488], ["O", "4a", 0.0205, 0.7283, 0.7528], ["O", "4a", 0.0233, 0.2667, 0.7444], ["O", "4a", 0.2668, 0.4833, 0.9828], ["O", "4a", 0.2685, 0.5152, 0.5161]], "relaxed_in": "r²SCAN+U (U = 2.3 eV on Co and 2.5 eV on Fe)", "starting_structure": "a calculated one from the Open Quantum Materials Database"}, "values": {"gap_slope_with_pressure_meV_per_GPa": 0.0, "gap_slope_with_log_volume_eV": 0.01, "least_direct_gap_slope_with_log_volume_eV": 0.21, "log_moment_slope_with_log_volume": 0.15, "hydrostatic_bulk_modulus_GPa": 206}, "ground_state": {"method": "r²SCAN+U", "program": "dft", "energy_above_hull_meV_per_atom": 20, "band_gap_eV": 1.91, "magnetic_order": "ferrimagnetic"}, "notes_on_the_results": {"notes": ["With 2% less and more volume (steps of 0.02 in ln V), and the shape and atoms relaxed, in the same magnetic order, the pressure changes by +4.29 and −3.96 GPa, which is a bulk modulus of 206 GPa. Each 1% of volume changes a by 0.32% and c by 0.37%.", "The r²SCAN+U gap changes by −2 meV when squeezed and by −2 meV when stretched, so dE/d ln V is 0.01 eV and dE/dP is 0.0 meV per GPa. The two sides differ, so that slope is rough.", "The least direct gap changes by −6 meV when squeezed and by +3 meV when stretched, so its dE/d ln V is 0.21 eV and its dE/dP is −1.0 meV per GPa. The two sides differ, so that slope is rough.", "The integral of the spin density's size, which is 1.06 μB per atom, changes by −0.31% when squeezed and by +0.30% when stretched, so d ln m/d ln V is 0.15. The net moment doesn't change.", "A slope of under 1 eV in the volume is within the method's error, so even its sign is unsure.", "The remaining notes are on the crystal's structure and ground state.", "The crystal's structure is within 0.1 Å of space group P4_122.", "The crystal's relaxation began in space group P4_122 with 28 atoms in the primitive cell, and didn't keep that symmetry."]}, "run_times": {"this_property": ["r²SCAN+U relaxation in a fixed cell, 5 runs (28 atoms, 150 k-points, spin-polarised): from 48 s (1 step) to 2.9 min (4 steps) on 16 vCPUs (Intel Xeon), summing to 8.9 min.", "r²SCAN+U single point with band energies, 3 runs (28 atoms, 150 k-points, bands at 19 k-points, spin-polarised): 31 to 48 s each on 16 vCPUs (Intel Xeon), summing to 2.1 min.", "Together these used 2.9 vCPU-hours."]}}